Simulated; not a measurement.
{"formula": "Pu2O3", "space_group": "P-3m1", "property": "relaxed structure and formation energy", "method": {"name": "r²SCAN", "program": "dft", "known_error": "On compounds of Pa to Cm in our tests, with or without rVV10, it missed over 50 measured formation enthalpies by 0.07 to 0.08 eV per atom and 147 volumes by 2.2% on average."}, "notes": ["A learned potential took the relaxation's first steps, and DFT finished it. No distortion of lower symmetry was looked for, except any that an order of spins or orbitals brings, so the crystal may be unstable against one.", "The values with spin–orbit coupling rest on a further run, with no atom moved and the spins started along c. All the others leave it out. With Pa to Cm we haven't tested the coupling's effect on the formation energy against measurement, and it can differ much between functionals and between programs.", "The hull is built from a list of measured and predicted phases of these elements, in the same method. Most of those were relaxed by a learned potential and then loosely by DFT, which in a few left the potential's cell as it was.", "In our tests the cohesive energies of Th to Cm missed by up to 1 eV per atom.", "The density takes Pu's mass number as 244.", "A label such as O1 counts that element's sites, in the structure's order.", "A real form can lie above another if it is made at high pressure or temperature. DFT can also misrank two forms, as r²SCAN puts rutile above anatase, and hcp Co above bcc.", "A partly filled 5f shell has several states in r²SCAN, and a calculation can end in one that is up to 0.1 eV per atom above the lowest, with another gap and another ranking of the magnetic orders.", "The moments on plutonium are the spins alone, without the orbital moment, which opposes the spin and is usually as large or larger. The real moments on plutonium, and their order, may be quite different, or they may vanish. With five 5f electrons plutonium's real moment is about 1 μB at most, and with six it is zero, so a larger spin here doesn't mean a larger real moment.", "Plutonium has no stable isotope, so this crystal is radioactive.", "Whether the band gap is direct is left open, since the calculated cell, of 20 atoms, is nearly 4 copies of a smaller one, whose bands it folds together. r²SCAN puts the filled 5f levels of plutonium too high and the empty ones too low, so the real gap may be much wider than r²SCAN's, as it was by 1.5 to 2 eV in our tests of three dioxides.", "r²SCAN can choose the wrong magnetic order, or give one to a crystal that really has none."], "caution": "Some of these results are doubtful; see the notes after them.", "structure": {"cell": {"a": 3.825, "c": 5.885}, "sites": [["Pu", "2d", "1/3", "2/3", 0.2408], ["O", "1a", 0, 0, 0], ["O", "2d", "1/3", "2/3", 0.6453]], "relaxed_in": "r²SCAN", "before_relaxation": {"source": "a measured one from the Crystallography Open Database", "space_group": "P-3m1", "cell": {"a": 3.838, "c": 5.918}, "sites": [["Pu", "2d", "1/3", "2/3", 0.2422], ["O", "1a", 0, 0, 0], ["O", "2d", "1/3", "2/3", 0.6488]]}}, "values": {"formation_energy_eV_per_atom": -3.381, "energy_above_hull_meV_per_atom": 54, "cohesive_energy_eV_per_atom": 6.38, "band_gap_eV": 0.31, "density_g_per_cm3": 11.94, "volume_Å3_per_atom": 14.91, "magnetic_order": "ferromagnetic", "kind_of_order_is_decided_in_this_method": false, "net_moment_μB_per_formula_unit": 10.0, "formation_energy_with_spin_orbit_eV_per_atom": -3.352, "band_gap_with_spin_orbit_eV": 0.23, "dimensions_of_bonding": 3, "is_polar": false, "nearest_neighbours_Å": {"Pu–O": 2.31}, "neighbours": {"Pu": "7 O (3 at 2.31, 1 at 2.38 and 3 at 2.62 Å)", "O1": "6 Pu at 2.62 Å", "O2": "4 Pu (3 at 2.31 and 1 at 2.38 Å)"}, "shortest_distances_of_other_pairs_Å": {"Pu–Pu": 3.59}, "lowest_mixture_of_other_formulas": [{"formula": "Pu7O12", "space_group": "R-3", "share_of_atoms": 0.76, "formation_energy_eV_per_atom": -3.528, "structure_is_by_analogy": true}, {"formula": "PuO", "space_group": "R-3m", "share_of_atoms": 0.24, "formation_energy_eV_per_atom": -2.91, "structure_is_from": "the Materials Project"}], "energy_above_that_mixture_meV_per_atom": -1}, "measured": ["Measured at an unlisted temperature: a = 3.838 Å and c = 5.918 Å (McCart et al., Journal of Chemical Physics 74, 5263, 1981; COD 1530380). The relaxed volume is 1.2% smaller. In the measured cell, the relaxed fractional coordinates put every atom within 0.03 Å of its measured place.", "The measured enthalpy of formation is −3.433 eV per atom, at 298 K, by thermodynamic assessment, taken here to be of the form with space group P-3m1 (assessed by Guéneau et al., Journal of Nuclear Materials, 2008).", "The measured magnetic order is antiferromagnetic, at low temperature (quoted by Le et al., arXiv:1011.2160, 2010).", "The measured ordered moment of its Pu atoms is 0.6 μB, below 19 K, by neutron diffraction, on a polycrystal (Wulff and Lander, The Journal of Chemical Physics, 1988). In Pu the orbital moment opposes the spin and is often the larger, so the measured moment can't be compared with a calculated spin, and any nearness of the two is chance.", "The measured Néel temperature is 19 K (quoted by Wulff and Lander, The Journal of Chemical Physics, 1988).", "The measured direction of the moments is along c, below 19 K, by neutron diffraction, on a polycrystal (Wulff and Lander, The Journal of Chemical Physics, 1988).", "The measured melting point is 2358 ± 25 K, by thermal analysis (quoted by Guéneau et al., Journal of Nuclear Materials, 2008).", "The measured standard entropy is 32.6 J/(K·mol of atoms), at 298 K (assessed by Konings et al., Journal of Physical and Chemical Reference Data, 2014).", "A measured enthalpy of formation is usually for about 298 K, and from the elements in their standard states. It includes zero-point motion and the heat that the compound and its elements take up from 0 K, which a calculated formation energy leaves out.", "A real order can be non-collinear, or repeat over a longer distance than any of the few arrangements that are calculated.", "An ordered moment that is measured by neutrons includes the orbital part, and in an antiferromagnet is lowered by zero-point fluctuations of the spins, while a calculated one is the spin within a sphere.", "Measured: density 11.47 g/cm³ (β, theoretical (X-ray) density).", "Measured: density 11.47 g/cm³ (β, hexagonal).", "Measured: formation enthalpy -1656 kJ/mol (β (A), La2O3 type hexagonal).", "Measured: formation enthalpy -1715.4 kJ/mol (beta).", "Measured: formation enthalpy -408.7 kcal/mol (hexagonal, derived from high-temperature data corrected to 298 K, emf oxygen potentials).", "Measured: volume 15.10 Å³/atom (diffraction).", "Measured: volume 15.21 Å³/atom (diffraction)."], "notes_on_the_results": {"notes": ["Opposed spins lay about as low or lower in the rougher runs, and that order may not have been relaxed in the structure by which parallel spins then gained, so the kind of order isn't decided.", "Through its 7 O, Pu shares edges with 12 Pu, and corners with 3 Pu.", "The formation energy is relative to distorted δ-Pu (not its usual form, antiferromagnetic in r²SCAN, unlike the real metal) and O₂ molecules.", "The crystal lies 54 meV per atom above another structure of this formula, one from the Materials Project in space group Ia-3. That structure has a formation energy of −3.435 eV per atom and 16.6 Å³ per atom, and is listed with 40 atoms in its primitive cell. On its own mesh of k-points, that structure's gap is 0.2 eV in r²SCAN (a full calculation may find another magnetic order, and a gap that differs by about 1 eV). The Materials Project or the COD lists a sample in that space group.", "The relaxed crystal is itself among the listed phases, one from the Materials Project, and the Materials Project or the COD lists a sample in its space group.", "A distortion to a lower symmetry strains the crystal by up to 0.4% and shifts atoms by up to 0.03 Å, which is averaged out in the structure that is given. Before that averaging, half of Pu has 7 O at 2.31 to 2.63 Å and half has 7 O at 2.29 to 2.64 Å.", "Spin–orbit coupling changes the gap by at most a third, and on average narrows the direct gaps by under a third of the least one, so the bands are taken not to be inverted by it."]}, "run_times": {"relaxation_and_ground_state": ["r²SCAN single point, 9 runs (spin-polarised): from 7 s (5 atoms, 144 k-points) to 75 s (5 atoms, 1,521 k-points) on 4 vCPUs (AMD EPYC), summing to 5.4 min.", "r²SCAN single point, 14 runs (spin-polarised): from 27 s (10 atoms, 240 k-points) to 6.8 min (20 atoms, 576 k-points) on 16 vCPUs (AMD EPYC), summing to 20 min.", "r²SCAN relaxation, 6 runs (spin-polarised): from 44 s (5 atoms, 700 k-points, 8 steps) to 15 min (20 atoms, 576 k-points, 5 steps) on 16 vCPUs (AMD EPYC), summing to 34 min.", "r²SCAN single point with band energies, 3 runs (20 atoms, spin-polarised): from 66 s (54 k-points, bands at 14 k-points) to 5.9 min (576 k-points, bands at 116 k-points) on 16 vCPUs (AMD EPYC), summing to 13 min.", "r²SCAN+SOC single point with band energies, 2 runs (20 atoms, 54 k-points): 6.6 min (bands at 14 k-points) and 37 min (with a search for the band edges over many further k-points) on 16 vCPUs (AMD EPYC).", "Together these used 30 vCPU-hours."]}}